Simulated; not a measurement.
{"formula": "AuGa8", "space_group": "I4/mmm", "property": "optical response and colour of a metal", "method": {"name": "r²SCAN", "program": "dft", "known_error": "In our tests on 21 metals, its reflectance near 633 nm missed the measured one by 4 percentage points in the median, but by 19 to 28 in copper, TiN and AuAl₂, and in an earlier test by 38 in VN."}, "notes": ["The spectrum is that of independent particles, without local fields or spin–orbit coupling. The free electrons' damping isn't calculated, but taken as 0.1 eV. The transitions between bands are smeared by 0.1 eV, and their lifetimes, which would smooth peaks and dips, are left out.", "A reflectance is a flat surface's at normal incidence, and the colour is that of its mirror reflection in daylight. They and ε are means over polarisations. The film is free-standing and has that mean ε, and the sunlight is AM1.5G. The sphere is far smaller than the wavelength, and a value for a range is a mean over photon energy.", "The lowest plasmon is taken as the first energy at which ε₁ rises through zero with an ε₂ under 2, or under 5 if that zero is sharp. The strongest peak of energy loss can lie far higher. Over 8 eV ε₁ often grazes zero, so the plasmon can be many eV wide, and another zero could have counted. Its energy hasn't been tested against measurement."], "structure": {"cell": {"a": 8.646, "c": 4.246}, "sites": [["Au", "2a", 0, 0, 0], ["Ga", "8h", 0.3364, 0.3364, 0], ["Ga", "8i", 0.3311, 0, 0]], "relaxed_in": "r²SCAN", "starting_structure": "a guess, made by putting other elements into a known structure and scaling its cell"}, "values": {"unscreened_plasma_energy_of_free_electrons_eV": 9.59, "least_unscreened_plasma_energy_over_polarisations_eV": 9.48, "polarisation_of_plasmon_and_onset": "none, as they are those of the mean ε", "lowest_plasmon_eV": 13.8, "interband_onset_eV": null, "reflectance_percent": {"450 nm": 90, "550 nm": 90, "633 nm": 89, "650 nm": 89}, "permittivity_at_633_nm": {"ε1": -52, "ε2": 25}, "interband_ε2": {"0.5 eV": 201, "0.75 eV": 148, "1 eV": 77, "1.25 eV": 56, "1.5 eV": 46, "2 eV": 23, "3 eV": 6.7, "5 eV": 2.0}, "plasmonic_quality_−ε1/ε2_at_633_nm": 2.0, "colour_CIELAB": {"L*": 96, "a*": 0, "b*": 0, "C*": 0}, "sunlight_absorbed_by_an_opaque_piece_percent": 10, "daylight_through_a_10_nm_film_percent": 9, "width_of_hyperbolic_range_eV": 0.0, "absorption_of_a_small_sphere_in_water_um2_per_um3": {"400 to 700 nm": 3.0, "700 to 1350 nm": 0.82}, "mean_interband_ε2_from_800_to_2500_nm": 98}, "ground_state": {"method": "r²SCAN", "program": "dft", "energy_above_hull_meV_per_atom": 171, "magnetic_order": "none"}, "notes_on_the_results": {"notes": ["The free electrons' plasma energy is 9.59 eV (9.5 across c and 9.8 along c). With the transitions between bands, the lowest plasmon lies at 13.80 eV, where the mean ε₁ rises through zero and ε₂, with the free electrons' part, is 0.22.", "The mean ε₂ of the transitions between bands is already over 1 at 0.3 eV, the lowest energy that is looked at, so no onset is given. A clear window, in which it stays under 1 just above the plasmon, is looked for only where the plasmon lies under 5 eV.", "The absorption of a small sphere of it in water has no strong, clear peak between 0.5 and 5 eV, but rises to 47 μm² per μm³ by 5 eV. The sphere's plasmon needs ε₁ near −3.5 and a small ε₂."]}, "run_times": {"this_property": ["r²SCAN single point with independent-particle optics (9 atoms, 360 k-points, 113 bands, k·p interpolation between the k-points): 96 s on 4 vCPUs (AMD EPYC)."]}}